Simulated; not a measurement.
{"formula": "Li2B6O9F2", "space_group": "Cc", "property": "point defect", "of": {"defect": "Mn on Li's site", "site_is_one_of": [["Li", "4a", 0, 0.036, 0], ["Li", "4a", 0.0807, 0.2545, 0.17]]}, "method": {"name": "HSE06 supercell at one k-point, with the atoms held where r²SCAN left them after a search in PBEsol, and corrected for its size", "program": "VASP 6.6.1, with our DFT code for the band gap and the permittivities, and pydefect 0.10.1 for the correction", "known_error": "Twelve levels of V to Ni in five semiconductors, none an oxide or halide, lay 0.2 eV too near the valence band on average and up to 0.75."}, "notes": ["Charges from +4 to −4 were calculated, in a supercell of 114 atoms whose images lie 10.9 Å apart. There, at one mean-value k-point, away from Γ, VASP relaxed 59 defect structures with PBEsol, and then, with r²SCAN, the best at each charge that the defect held. A relaxation stops, often at its first step in the second functional, once it is predicted to gain under 4 meV more in the first or 8 meV in the second, and that gain is counted. One that runs out of steps may have up to 50 meV left. The size correction (after Kumagai and Oba) uses a static permittivity of 4.5 to 4.9 by axis.", "Only the nearest neighbours are listed, so longer bonds may be left out.", "The remaining notes are on the crystal's structure and ground state.", "The gap in r²SCAN is typically 20 to 30% too narrow, by our tests."], "values": {"host_band_gap_eV": 8.12, "stable_charges": [2, 1, -1, -3], "transition_levels": [{"charges": "+2/+1", "above_valence_band_eV": 0.09, "below_conduction_band_eV": 8.03}, {"charges": "+1/-1", "above_valence_band_eV": 5.73, "below_conduction_band_eV": 2.39}, {"charges": "-1/-3", "above_valence_band_eV": 7.63, "below_conduction_band_eV": 0.49}]}, "structure": {"cell": {"a": 4.817, "b": 16.19, "c": 10.027, "beta": 91.91}, "sites": [["Li", "4a", 0, 0.036, 0], ["Li", "4a", 0.0807, 0.2545, 0.17], ["B", "4a", -0.007, 0.0951, 0.707], ["B", "4a", 0.039, 0.3683, 0.6027], ["B", "4a", 0.2295, 0.2573, 0.4608], ["B", "4a", 0.245, 0.4663, 0.765], ["B", "4a", 0.3429, 0.1634, 0.8754], ["B", "4a", 0.4835, 0.148, 0.3419], ["O", "4a", 0.0235, 0.269, 0.3651], ["O", "4a", 0.1549, 0.4178, 0.868], ["O", "4a", 0.1813, 0.153, 0.7664], ["O", "4a", 0.192, 0.4442, 0.6355], ["O", "4a", 0.2514, 0.3057, 0.5701], ["O", "4a", 0.342, 0.1174, 0.9892], ["O", "4a", 0.3822, 0.1636, 0.2157], ["O", "4a", 0.3951, 0.4656, 0.3027], ["O", "4a", 0.4248, 0.1974, 0.4483], ["F", "4a", 0.1241, 0.054, 0.6004], ["F", "4a", 0.2654, 0.3597, 0.1516]], "relaxed_in": "r²SCAN", "starting_structure": "a calculated one from the Materials Project"}, "ground_state": {"method": "r²SCAN", "program": "our DFT code", "energy_above_hull_meV_per_atom": 0, "magnetic_order": "none"}, "notes_on_the_results": {"notes": ["VASP then ran HSE06 on six of the defect's structures and on the perfect cell, with the atoms held. Those are the states that were stable in r²SCAN or might become so, with any other spin that lay lowest in PBEsol but that neither of the two could hold, and the hybrid hasn't tested any other charge. The valence-band top is the perfect cell's highest level, moved by r²SCAN's step from its k-point to the true top, and the gap of 8.1 eV is HSE06's by our DFT code.", "As the Fermi level rises through the gap, the defect's charge goes from +2 to +1, then −1, then −3. (+2/+1) lies 0.09 eV above the valence-band top and 8.03 eV below the conduction-band bottom. (+1/−1) lies 5.73 eV above the valence-band top and 2.39 eV below the conduction-band bottom. It takes more than one electron at once (negative U), and there the charge 0 lies 0.32 eV higher. (−1/−3) lies 7.63 eV above the valence-band top and 0.49 eV below the conduction-band bottom. It takes more than one electron at once (negative U), and there the charge −2 lies 0.36 eV higher.", "Counting from the valence-band top, the study from r²SCAN's energies, in the same gap, has (+2/+1) at 0.61 eV; (+1/−1) at 5.69 eV; (−1/−3) at 7.55 eV.", "At a charge of +2, with four unpaired electrons and 96% of the atoms' spin on one Mn, it has 1 F at 1.88 Å and 4 O at 1.95 to 2.15 Å, where Li had 1 F at 1.86 Å and 3 O at 2.03 to 2.11 Å, and lies 0.5 Å off the site. At a charge of +1, with five unpaired electrons and 97% of the atoms' spin on one Mn, it has 1 F at 2.05 Å and 4 O at 2.10 to 2.50 Å, where Li had 1 F at 1.86 Å and 3 O at 2.03 to 2.11 Å. At a charge of −1, with five unpaired electrons and 97% of the atoms' spin on one Mn, it has 4 O at 2.01 to 2.29 Å and 1 F at 2.13 Å, where Li had 1 F at 1.86 Å and 3 O at 2.03 to 2.11 Å, and lies 0.3 Å off the site, and one B atom has moved 0.9 Å towards the defect's site. At a charge of −3, with five unpaired electrons and 96% of the atoms' spin on one Mn, it has 2 O at 2.13 to 2.30 Å, 1 F at 2.20 Å and 1 B at 2.26 Å, where Li had 1 F at 1.86 Å and 3 O at 2.03 to 2.11 Å (of which 1 O is now 3.36 Å away), and lies 1.3 Å off the site, and 2 B atoms have moved 0.7 to 0.9 Å off their sites.", "At a charge of +4, +3 and −4 at least one starting structure didn't settle, or rearranged the whole cell, and is left out. It didn't settle on every site, so a lower one may have been missed. Where Mn has a partly filled d or f shell, its levels are less sure, since its structures and spins come from semilocal functionals, and a hybrid too can misplace such a shell. That near the valence-band top, and at so high a charge, (+2/+1) may not lie in the gap at all, given the error of the correction for the cell's size.", "In the study in r²SCAN, the last hole at a charge of +2 is bound hardly more deeply, if at all, than one that traps itself in the perfect crystal, which gains 1.26 eV with its self-interaction avoided. So it may belong or pass to the host, and that charge may not be stable. In the study in r²SCAN, the last electron at a charge of −3 is bound hardly more deeply, if at all, than one that traps itself in the perfect crystal, which gains perhaps 1.62 eV with its self-interaction avoided. So it may belong or pass to the host, and that charge may not be stable. HSE06 often makes so wide a gap too narrow, by a few tenths of an eV or, in the widest, by over 2 eV, so levels may lie further from one edge or both than is given, and one just inside the true gap may be missed."]}, "run_times": {"this_property": ["Our DFT code, r²SCAN single point (38 atoms, 30 k-points): 26 s on 4 vCPUs (Intel Xeon).", "Our DFT code, HSE06 single point with band energies (38 atoms, 20 k-points, bands at 1 k-point): 94 s on 16 vCPUs (AMD EPYC).", "Our DFT code, r²SCAN single point with band energies (38 atoms, 48 k-points, bands at 4 k-points): 9 s on 16 vCPUs (AMD EPYC).", "Our DFT code, r²SCAN DFPT Γ-point phonons, permittivity and Born charges with their ground state (38 atoms, 30 k-points, further k-points of its own for the field's response): 99 s on 16 vCPUs (AMD EPYC).", "pydefect, finite-size charge corrections, 58 runs: 2 to 4 s each on 4 vCPUs, summing to 2.4 min.", "Its runs, timed or not, include those on the perfect crystal, and the semilocal search for the defect's structures."]}}